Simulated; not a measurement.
{"formula": "La4Ni2Rh", "space_group": "Fdd2", "property": "phonon-limited electrical resistivity", "method": {"name": "Harmonic phonons and their coupling to the electrons by linear response in r²SCAN, without spin–orbit coupling, and then the Boltzmann equation, whose result our own script scales to the converged plasma energy", "program": "dft", "known_error": "In our tests it gave 0.35 to 1.6 times the measured resistivities of 37 compounds, and typically 0.85 times."}, "notes": ["The mesh of phonons stands for a supercell 12 Å wide. The electrons' smearing of 0.4 eV, with which the phonons were calculated, can hide a weak charge-density wave. For the sums over the Fermi surface, the phonons and their coupling were interpolated onto a much denser mesh.", "The resistivity that is given without an axis is the inverse of the conductivity's mean over directions, the mean free path is a mean too, and the plasma energy a root mean square.", "In our tests on 20 superconductors, λ in r²SCAN was typically 1.5 times the value inferred from experiment."], "caution": "Some of these results are doubtful; see the notes after them.", "values": {"resistivity_300K_microohm_cm": 330, "resistivity_by_axis_300K_microohm_cm": {"a": 370, "b": 280, "c": 360}, "resistivity_rise_300K_percent_per_K": 0.34, "resistivity_77K_microohm_cm": 76, "resistivity_of_8nm_wire_along_best_of_three_axes_300K_microohm_cm": 310, "current_weighted_mean_free_path_300K_nm": 1.1, "drude_lifetime_300K_fs": 3.1, "electronic_thermal_conductivity_by_wiedemann_franz_300K_W_per_m_K": 2.2, "plasma_energy_eV": 2.2, "plasma_energy_by_axis_eV": {"a": 2.0, "b": 2.4, "c": 2.1}, "root_mean_square_fermi_speed_1e6_m_per_s": 0.22, "states_of_both_spins_at_fermi_level_per_eV_per_atom": 0.97, "electron_phonon_coupling_lambda": 1.39, "transport_electron_phonon_coupling": 1.34, "phonon_energy_below_which_half_of_the_transport_coupling_lies_meV": 6.9, "phonon_energy_below_which_half_of_the_resistivity_at_77K_lies_meV": 6.7}, "structure": {"cell": {"a": 12.398, "b": 12.894, "c": 8.902}, "sites": [["La", "16b", 0.0657, 0.1274, 0], ["La", "16b", 0.1199, 0.4196, 0.8575], ["Ni", "16b", 0.0668, 0.1924, 0.3033], ["Rh", "8a", 0, 0, 0.686]], "relaxed_in": "r²SCAN", "starting_structure": "a calculated one from the Alexandria database"}, "ground_state": {"method": "r²SCAN", "program": "dft", "energy_above_hull_meV_per_atom": 29, "magnetic_order": "none"}, "notes_on_the_results": {"notes": ["In μΩ cm, the resistivity is 1207 times the transport coupling, λ_tr, over the square of the plasma energy in eV, times 0.99 for how fully 300 K excites the phonons, and times 0.97 for the rest: the current favours the states that scatter least, and the bands change within kT of the Fermi level. The rise with temperature and the value at 77 K are by Ziman's formula, which at 77 K lay 10 to 80% above the full Boltzmann equation in our tests.", "The mean free path is so short that a real crystal's resistivity would begin to saturate, below the value given. The wire is a square one along b, the best of three directions at right angles, whose walls scatter every electron diffusely. Wires in other directions may differ: in our two tests on cubic metals, they gave up to 7% more in NiAl, and about twice as much in ReO₃.", "The mean free path isn't scaled to the converged plasma energy, and its convergence with the mesh for the Fermi surface wasn't checked. With an eighth of the points on the mesh for the Fermi surface, the resistivity comes out within 1%, and the wire's differs by 1%. The full mesh's density of states is within 3% of the converged one. The phonons' own mesh wasn't refined. At q = (0, 1, 0), q = (0.5, 0.5, 0.5) and q = (1, 0, 0) in the reciprocal axes of the cell that is given, where a distortion would double the primitive cell, the phonons are merely interpolated, so an instability there could be missed.", "Its λ is over 1.3, and one so large is often overstated. In our test, three compounds with one got about two to four times the λ that measurements give. The resistivity rises with λ."]}, "run_times": {"this_property": ["r²SCAN single point (14 atoms, 3×3×3 k-mesh): 33 s on 4 vCPUs (Intel Xeon).", "r²SCAN relaxation, 2 runs (14 atoms, 2 steps): 24 s (105 k-points) and 48 s (256 k-points) on 16 vCPUs (Intel Xeon).", "r²SCAN DFPT electron–phonon coupling with its ground state, Boltzmann resistivity and Eliashberg equations (14 atoms, 108 k-points, 4-point q-mesh, 2,048-point fine k- and q-mesh): 3.5 h on 60 vCPUs (Intel Xeon).", "Together these used 211 vCPU-hours."]}}